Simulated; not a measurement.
{"formula": "EuMo2Ge2N", "space_group": "P4/mmm", "property": "electric field gradients and quadrupole couplings", "method": {"name": "r²SCAN", "program": "dft", "known_error": "In our tests on 74 crystals, none a known magnet or with a U, 83 quadrupole couplings lay typically 10% from the measured ones, but small ones can be far off, and in four salts with nearly degenerate d orbitals Fe's Mössbauer splittings were mostly 1.6 to 3 times too large."}, "notes": ["The gradients are for atoms at rest. Vzz is the tensor's principal value of largest size. A coupling is the size of eQVzz/h, for the isotope's tabulated quadrupole moment Q (Stone, IAEA, INDC(NDS)-0833, 2021).", "Spin–orbit coupling is left out, which can move the gradients at and beside Eu. In our tests it moved some heavy elements' by next to nothing, and Bi's in Bi₂Se₃ by over half.", "We haven't compared a gradient at Eu with measurement, so the known error doesn't cover it.", "The gradients are those of the magnetic state, whose order, uneven filling of the orbitals or slight distortion can give a site a gradient or an asymmetry that the structure's symmetry forbids. Where it makes a site's atoms differ, the largest is given. An NQR line leaves out the hyperfine field of that order, which would split it.", "The remaining notes are on the crystal's structure and ground state.", "r²SCAN puts Eu's filled 4f levels too high, which narrows the gap of a compound of divalent Eu or closes it, and its volume can be 5% too small. It also binds trivalent Eu too weakly, by about 0.6 eV for each Eu atom beyond its usual error, in our test against measurement.", "r²SCAN can choose the wrong magnetic order in a metal."], "caution": "Some of these results are doubtful; see the notes after them.", "values": {"sites": {"Eu": {"Vzz_1e21_V_per_m2": -3.2, "asymmetry": 0.0, "isotope": "151Eu", "quadrupole_coupling_size_MHz": 69.8, "highest_NQR_line_MHz": 20.9}, "Mo": {"Vzz_1e21_V_per_m2": 12.0, "asymmetry": 0.17, "isotope": "95Mo", "quadrupole_coupling_size_MHz": 6.39, "highest_NQR_line_MHz": 1.91}, "Ge": {"Vzz_1e21_V_per_m2": 3.49, "asymmetry": 0.0, "isotope": "73Ge", "quadrupole_coupling_size_MHz": 16.6, "highest_NQR_line_MHz": 2.76}, "N": {"Vzz_1e21_V_per_m2": 2.96, "asymmetry": 0.0, "Vzz_axis": "along c", "isotope": "14N", "quadrupole_coupling_size_MHz": 1.46, "highest_NQR_line_MHz": 1.1}}}, "structure": {"cell": {"a": 4.165, "c": 5.695}, "sites": [["Eu", "1a", 0, 0, 0], ["Mo", "2e", 0, 0.5, 0.5], ["Ge", "2h", 0.5, 0.5, 0.2143], ["N", "1b", 0, 0, 0.5]], "relaxed_in": "r²SCAN", "starting_structure": "a calculated one, made by putting other elements into a structure from the Materials Project or the Crystallography Open Database and relaxing it with the learned potential PET-OMat"}, "ground_state": {"method": "r²SCAN", "program": "dft", "energy_above_hull_meV_per_atom": 4, "magnetic_order": "ferromagnetic"}, "notes_on_the_results": {"notes": ["By Löwdin's projections, N's p orbital along the axis of Vzz holds 1.29 electrons, and the two across it 1.39 each on average. These counts move charge from anions to cations, so they compare only between sites with like neighbours, and to about 0.03 electron. In our tests an imbalance of under 0.2 electron followed the gradient poorly.", "At Eu, Mo and Ge, a coarser mesh of k-points may change the gradient by up to a quarter, or by 0.04 × 10²¹ V/m² where it is small."]}, "run_times": {"this_property": ["r²SCAN single point with electric field gradients, 2 runs (6 atoms, spin-polarised): 23 s (1,936 k-points) and 39 s (3,920 k-points) on 16 vCPUs (AMD EPYC).", "r²SCAN single point (6 atoms, 864 k-points, spin-polarised): 30 s on 4 vCPUs (AMD EPYC).", "Together these used 19 vCPU-minutes."]}}